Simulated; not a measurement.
{"series": "A free film of antipolar orthorhombic (Pbca) HfO2 with (011) faces, at its crystal's own lattice, bare", "what_changes": "the thickness", "about": "These values are gathered from the members' own records, and the series may have further members that aren't given here. A pair of members is compared in the methods that have both. The methods disagree on it if two put it in opposite orders, each by more than any stated margin, and it's otherwise too close to tell if one is within that margin. Signs are counted likewise. A percentage is null where the mean size is within the margin. Agreement between methods doesn't show that they're right.", "quantities": [{"quantity": "the mean surface energy of its two faces, in J/m²", "methods_and_checks": ["Single points, in VASP unless another code is named, on r²SCAN+rVV10 structures that the learned potential PET-MAD searched, at 0 K with static nuclei. One-shot HSE06 is HSE06's energy and levels on r²SCAN+rVV10's orbitals, without self-consistency. r²SCAN+rVV10's bare surface energies, as means over Wulff shapes, against 17 measured on oxides, nearly all by calorimetry on powders: 28% off on average (our mark is 25%), and 7 are too large in size; the changes between them are 79% off (mark 50%), and 37 of 49 go the right way. This missed our marks. The measurements disagree too: monoclinic ZrO2 has 3.45 J/m² by its heat of solution (Radha et al., 2009), and 1.93 by that of adsorbing water (Drazin and Castro, 2015). r²SCAN+rVV10's shifts of the outer atoms, against 18 from diffraction on TiO2, Al2O3, MgO and ZnO: 64% off on average (our mark is 40%), and 12 are too large in size; 16 of 18 have the right sign. This missed our marks. A search with twice the effort, from another seed, found a lower form, by over 0.02 J/m², in 0 of 40 bare films that keep their phase. The largest gain was 0.00 J/m², or 0% of their mean surface energy. The records give the forms so found, but a film with no such start may have missed as much."], "members": [{"member": "3 layers", "note": "A film that we count as having left this phase is 0.26 J/m² lower in r²SCAN+rVV10. Any faces with which it leaves its phase are passed over, so its faces needn't be those that it has at other thicknesses. It was cut through a plane of cations, which left at least one face grooved or stepped, with its outer plane only partly filled. Its layers here are equal groups of cations in order of their heights as cut, and one may span two planes. It's so thin that our marks say little about its phase. Its cut leaves two unlike faces.", "r²SCAN+rVV10": 1.947, "r²SCAN": 1.689, "PBEsol": 1.569, "LDA": 1.816, "one-shot HSE06": 1.522, "HSE06": 1.516}, {"member": "5 layers", "note": "It was cut through a plane of cations, which left at least one face grooved or stepped, with its outer plane only partly filled. Its layers here are equal groups of cations in order of their heights as cut, and one may span two planes.", "r²SCAN+rVV10": 1.992, "r²SCAN": 1.709, "PBEsol": 1.595, "LDA": 1.858, "one-shot HSE06": 1.54}, {"member": "7 layers", "note": "It was cut through a plane of cations, which left at least one face grooved or stepped, with its outer plane only partly filled. Its layers here are equal groups of cations in order of their heights as cut, and one may span two planes.", "r²SCAN+rVV10": 2.002, "r²SCAN": 1.715, "PBEsol": 1.601, "LDA": 1.863, "one-shot HSE06": 1.542}, {"member": "8 layers", "note": "It was cut through a plane of cations, which left at least one face grooved or stepped, with its outer plane only partly filled. Its layers here are equal groups of cations in order of their heights as cut, and one may span two planes.", "r²SCAN+rVV10": 2.003, "r²SCAN": 1.715, "PBEsol": 1.601, "LDA": 1.862, "one-shot HSE06": 1.542}, {"member": "12 layers", "note": "It was cut through a plane of cations, which left at least one face grooved or stepped, with its outer plane only partly filled. Its layers here are equal groups of cations in order of their heights as cut, and one may span two planes.", "r²SCAN+rVV10": 2.003, "r²SCAN": 1.713, "PBEsol": 1.599, "LDA": 1.861, "one-shot HSE06": 1.537}], "agreement": {"margin": 0.02, "all methods": {"on_each_member's_sign": {"agree": 5, "disagree": 0}, "on_each_pair's_order": {"agree": 0, "disagree": 0, "too_close_to_tell": 10}}, "r²SCAN against r²SCAN+rVV10": {"on_each_member's_sign": {"agree": 5, "disagree": 0}, "on_each_pair's_order": {"agree": 3, "disagree": 0, "too_close_to_tell": 7}, "mean_difference": -0.281, "mean_absolute_difference_as_percent_of_the_mean_size": 14.1, "mean_absolute_difference_in_changes_between_members_as_percent_of_their_mean_size": 56.1}, "PBEsol against r²SCAN+rVV10": {"on_each_member's_sign": {"agree": 5, "disagree": 0}, "on_each_pair's_order": {"agree": 4, "disagree": 0, "too_close_to_tell": 6}, "mean_difference": -0.396, "mean_absolute_difference_as_percent_of_the_mean_size": 19.9, "mean_absolute_difference_in_changes_between_members_as_percent_of_their_mean_size": 46.3}, "LDA against r²SCAN+rVV10": {"on_each_member's_sign": {"agree": 5, "disagree": 0}, "on_each_pair's_order": {"agree": 4, "disagree": 0, "too_close_to_tell": 6}, "mean_difference": -0.137, "mean_absolute_difference_as_percent_of_the_mean_size": 6.9, "mean_absolute_difference_in_changes_between_members_as_percent_of_their_mean_size": 23.6}, "one-shot HSE06 against r²SCAN+rVV10": {"on_each_member's_sign": {"agree": 5, "disagree": 0}, "on_each_pair's_order": {"agree": 0, "disagree": 0, "too_close_to_tell": 10}, "mean_difference": -0.453, "mean_absolute_difference_as_percent_of_the_mean_size": 22.8, "mean_absolute_difference_in_changes_between_members_as_percent_of_their_mean_size": 74.0}}}, {"quantity": "the film's energy over the compound's usual crystal, in meV per cation", "methods_and_checks": ["Single points, in VASP unless another code is named, on r²SCAN+rVV10 structures that the learned potential PET-MAD searched, at 0 K with static nuclei. One-shot HSE06 is HSE06's energy and levels on r²SCAN+rVV10's orbitals, without self-consistency. r²SCAN+rVV10's bare surface energies, as means over Wulff shapes, against 17 measured on oxides, nearly all by calorimetry on powders: 28% off on average (our mark is 25%), and 7 are too large in size; the changes between them are 79% off (mark 50%), and 37 of 49 go the right way. This missed our marks. The measurements disagree too: monoclinic ZrO2 has 3.45 J/m² by its heat of solution (Radha et al., 2009), and 1.93 by that of adsorbing water (Drazin and Castro, 2015). r²SCAN+rVV10's shifts of the outer atoms, against 18 from diffraction on TiO2, Al2O3, MgO and ZnO: 64% off on average (our mark is 40%), and 12 are too large in size; 16 of 18 have the right sign. This missed our marks. A search with twice the effort, from another seed, found a lower form, by over 0.02 J/m², in 0 of 40 bare films that keep their phase. The largest gain was 0.00 J/m², or 0% of their mean surface energy. The records give the forms so found, but a film with no such start may have missed as much."], "members": [{"member": "3 layers", "note": "A film that we count as having left this phase is 0.26 J/m² lower in r²SCAN+rVV10. Any faces with which it leaves its phase are passed over, so its faces needn't be those that it has at other thicknesses. It was cut through a plane of cations, which left at least one face grooved or stepped, with its outer plane only partly filled. Its layers here are equal groups of cations in order of their heights as cut, and one may span two planes. It's so thin that our marks say little about its phase. Its cut leaves two unlike faces.", "r²SCAN+rVV10": 1490.0, "r²SCAN": 1315.4, "PBEsol": 1223.8, "LDA": 1395.9, "one-shot HSE06": 1202.4, "HSE06": 1199.0}, {"member": "5 layers", "note": "It was cut through a plane of cations, which left at least one face grooved or stepped, with its outer plane only partly filled. Its layers here are equal groups of cations in order of their heights as cut, and one may span two planes.", "r²SCAN+rVV10": 923.6, "r²SCAN": 816.0, "PBEsol": 762.8, "LDA": 868.1, "one-shot HSE06": 752.4}, {"member": "7 layers", "note": "It was cut through a plane of cations, which left at least one face grooved or stepped, with its outer plane only partly filled. Its layers here are equal groups of cations in order of their heights as cut, and one may span two planes.", "r²SCAN+rVV10": 669.8, "r²SCAN": 597.3, "PBEsol": 558.7, "LDA": 630.1, "one-shot HSE06": 554.5}, {"member": "8 layers", "note": "It was cut through a plane of cations, which left at least one face grooved or stepped, with its outer plane only partly filled. Its layers here are equal groups of cations in order of their heights as cut, and one may span two planes.", "r²SCAN+rVV10": 589.5, "r²SCAN": 528.3, "PBEsol": 494.3, "LDA": 554.6, "one-shot HSE06": 492.2}, {"member": "12 layers", "note": "It was cut through a plane of cations, which left at least one face grooved or stepped, with its outer plane only partly filled. Its layers here are equal groups of cations in order of their heights as cut, and one may span two planes.", "r²SCAN+rVV10": 400.9, "r²SCAN": 366.6, "PBEsol": 343.3, "LDA": 379.2, "one-shot HSE06": 346.2}], "agreement": {"margin": 3.0, "all methods": {"on_each_member's_sign": {"agree": 5, "disagree": 0}, "on_each_pair's_order": {"agree": 10, "disagree": 0}}, "r²SCAN against r²SCAN+rVV10": {"on_each_member's_sign": {"agree": 5, "disagree": 0}, "on_each_pair's_order": {"agree": 10, "disagree": 0}, "mean_difference": -90.0, "mean_absolute_difference_as_percent_of_the_mean_size": 11.1, "mean_absolute_difference_in_changes_between_members_as_percent_of_their_mean_size": 13.0}, "PBEsol against r²SCAN+rVV10": {"on_each_member's_sign": {"agree": 5, "disagree": 0}, "on_each_pair's_order": {"agree": 10, "disagree": 0}, "mean_difference": -138.0, "mean_absolute_difference_as_percent_of_the_mean_size": 17.0, "mean_absolute_difference_in_changes_between_members_as_percent_of_their_mean_size": 19.2}, "LDA against r²SCAN+rVV10": {"on_each_member's_sign": {"agree": 5, "disagree": 0}, "on_each_pair's_order": {"agree": 10, "disagree": 0}, "mean_difference": -49.2, "mean_absolute_difference_as_percent_of_the_mean_size": 6.0, "mean_absolute_difference_in_changes_between_members_as_percent_of_their_mean_size": 6.6}, "one-shot HSE06 against r²SCAN+rVV10": {"on_each_member's_sign": {"agree": 5, "disagree": 0}, "on_each_pair's_order": {"agree": 10, "disagree": 0}, "mean_difference": -145.0, "mean_absolute_difference_as_percent_of_the_mean_size": 17.8, "mean_absolute_difference_in_changes_between_members_as_percent_of_their_mean_size": 21.5}}}, {"quantity": "the film's gap, in eV", "methods_and_checks": ["Single points, in VASP unless another code is named, on r²SCAN+rVV10 structures that the learned potential PET-MAD searched, at 0 K with static nuclei. One-shot HSE06 is HSE06's energy and levels on r²SCAN+rVV10's orbitals, without self-consistency. The crystals' ionisation energies in HSE06, one-shot or self-consistent, against 9 from photoemission on oxides and GaN: 7% off on average (our mark is 10%), and 3 are too large in size; the changes between them are 71% off (mark 50%), and 24 of 27 go the right way. This missed our marks. A search with twice the effort, from another seed, found a lower form, by over 0.02 J/m², in 0 of 40 bare films that keep their phase. The largest gain was 0.00 J/m², or 0% of their mean surface energy. The records give the forms so found, but a film with no such start may have missed as much. One-shot gaps are wider than self-consistent ones by 10% in TiO2, 32% in CeO2, and within 5% of them in our other compounds that had both."], "members": [{"member": "3 layers", "note": "A film that we count as having left this phase is 0.26 J/m² lower in r²SCAN+rVV10. Any faces with which it leaves its phase are passed over, so its faces needn't be those that it has at other thicknesses. It was cut through a plane of cations, which left at least one face grooved or stepped, with its outer plane only partly filled. Its layers here are equal groups of cations in order of their heights as cut, and one may span two planes. It's so thin that our marks say little about its phase. Its cut leaves two unlike faces.", "r²SCAN+rVV10": 3.94, "one-shot HSE06": 5.05, "HSE06": 4.93}, {"member": "5 layers", "note": "It was cut through a plane of cations, which left at least one face grooved or stepped, with its outer plane only partly filled. Its layers here are equal groups of cations in order of their heights as cut, and one may span two planes.", "r²SCAN+rVV10": 4.11, "one-shot HSE06": 5.34}, {"member": "7 layers", "note": "It was cut through a plane of cations, which left at least one face grooved or stepped, with its outer plane only partly filled. Its layers here are equal groups of cations in order of their heights as cut, and one may span two planes.", "r²SCAN+rVV10": 4.21, "one-shot HSE06": 5.42}, {"member": "8 layers", "note": "It was cut through a plane of cations, which left at least one face grooved or stepped, with its outer plane only partly filled. Its layers here are equal groups of cations in order of their heights as cut, and one may span two planes.", "r²SCAN+rVV10": 4.18, "one-shot HSE06": 5.41}, {"member": "12 layers", "note": "It was cut through a plane of cations, which left at least one face grooved or stepped, with its outer plane only partly filled. Its layers here are equal groups of cations in order of their heights as cut, and one may span two planes.", "r²SCAN+rVV10": 4.21, "one-shot HSE06": 5.43}], "agreement": {"margin": 0.05, "all methods": {"on_each_member's_sign": {"agree": 5, "disagree": 0}, "on_each_pair's_order": {"agree": 7, "disagree": 0, "too_close_to_tell": 3}}, "one-shot HSE06 against r²SCAN+rVV10": {"on_each_member's_sign": {"agree": 5, "disagree": 0}, "on_each_pair's_order": {"agree": 7, "disagree": 0, "too_close_to_tell": 3}, "mean_difference": 1.2, "mean_absolute_difference_as_percent_of_the_mean_size": 29.1, "mean_absolute_difference_in_changes_between_members_as_percent_of_their_mean_size": 40.6}}}, {"quantity": "the crystal's ionisation energy through the film's faces, as their mean, in eV", "methods_and_checks": ["Single points, in VASP unless another code is named, on r²SCAN+rVV10 structures that the learned potential PET-MAD searched, at 0 K with static nuclei. One-shot HSE06 is HSE06's energy and levels on r²SCAN+rVV10's orbitals, without self-consistency. The crystals' ionisation energies in HSE06, one-shot or self-consistent, against 9 from photoemission on oxides and GaN: 7% off on average (our mark is 10%), and 3 are too large in size; the changes between them are 71% off (mark 50%), and 24 of 27 go the right way. This missed our marks. A search with twice the effort, from another seed, found a lower form, by over 0.02 J/m², in 0 of 40 bare films that keep their phase. The largest gain was 0.00 J/m², or 0% of their mean surface energy. The records give the forms so found, but a film with no such start may have missed as much. One-shot gaps are wider than self-consistent ones by 10% in TiO2, 32% in CeO2, and within 5% of them in our other compounds that had both."], "members": [{"member": "3 layers", "note": "A film that we count as having left this phase is 0.26 J/m² lower in r²SCAN+rVV10. Any faces with which it leaves its phase are passed over, so its faces needn't be those that it has at other thicknesses. It was cut through a plane of cations, which left at least one face grooved or stepped, with its outer plane only partly filled. Its layers here are equal groups of cations in order of their heights as cut, and one may span two planes. It's so thin that our marks say little about its phase. Its cut leaves two unlike faces.", "r²SCAN+rVV10": 6.78, "one-shot HSE06": 7.54, "HSE06": 7.5}, {"member": "5 layers", "note": "It was cut through a plane of cations, which left at least one face grooved or stepped, with its outer plane only partly filled. Its layers here are equal groups of cations in order of their heights as cut, and one may span two planes.", "r²SCAN+rVV10": 7.25, "one-shot HSE06": 8.0}, {"member": "7 layers", "note": "It was cut through a plane of cations, which left at least one face grooved or stepped, with its outer plane only partly filled. Its layers here are equal groups of cations in order of their heights as cut, and one may span two planes.", "r²SCAN+rVV10": 7.26, "one-shot HSE06": 8.02}, {"member": "8 layers", "note": "It was cut through a plane of cations, which left at least one face grooved or stepped, with its outer plane only partly filled. Its layers here are equal groups of cations in order of their heights as cut, and one may span two planes.", "r²SCAN+rVV10": 7.27, "one-shot HSE06": 8.02}, {"member": "12 layers", "note": "It was cut through a plane of cations, which left at least one face grooved or stepped, with its outer plane only partly filled. Its layers here are equal groups of cations in order of their heights as cut, and one may span two planes.", "r²SCAN+rVV10": 7.28, "one-shot HSE06": 8.03}], "agreement": {"margin": 0.05, "all methods": {"on_each_member's_sign": {"agree": 5, "disagree": 0}, "on_each_pair's_order": {"agree": 4, "disagree": 0, "too_close_to_tell": 6}}, "one-shot HSE06 against r²SCAN+rVV10": {"on_each_member's_sign": {"agree": 5, "disagree": 0}, "on_each_pair's_order": {"agree": 4, "disagree": 0, "too_close_to_tell": 6}, "mean_difference": 0.754, "mean_absolute_difference_as_percent_of_the_mean_size": 10.5, "mean_absolute_difference_in_changes_between_members_as_percent_of_their_mean_size": 2.9}}}, {"quantity": "the mean surface stress, in N/m", "methods_and_checks": ["Single points, in VASP unless another code is named, on r²SCAN+rVV10 structures that the learned potential PET-MAD searched, at 0 K with static nuclei. One-shot HSE06 is HSE06's energy and levels on r²SCAN+rVV10's orbitals, without self-consistency. It hasn't been checked against measurements. A search with twice the effort, from another seed, found a lower form, by over 0.02 J/m², in 0 of 40 bare films that keep their phase. The largest gain was 0.00 J/m², or 0% of their mean surface energy. The records give the forms so found, but a film with no such start may have missed as much."], "members": [{"member": "3 layers", "note": "A film that we count as having left this phase is 0.26 J/m² lower in r²SCAN+rVV10. Any faces with which it leaves its phase are passed over, so its faces needn't be those that it has at other thicknesses. It was cut through a plane of cations, which left at least one face grooved or stepped, with its outer plane only partly filled. Its layers here are equal groups of cations in order of their heights as cut, and one may span two planes. It's so thin that our marks say little about its phase. Its cut leaves two unlike faces.", "r²SCAN+rVV10": 0.86}, {"member": "5 layers", "note": "It was cut through a plane of cations, which left at least one face grooved or stepped, with its outer plane only partly filled. Its layers here are equal groups of cations in order of their heights as cut, and one may span two planes.", "r²SCAN+rVV10": 1.76}, {"member": "7 layers", "note": "It was cut through a plane of cations, which left at least one face grooved or stepped, with its outer plane only partly filled. Its layers here are equal groups of cations in order of their heights as cut, and one may span two planes.", "r²SCAN+rVV10": 1.75}, {"member": "8 layers", "note": "It was cut through a plane of cations, which left at least one face grooved or stepped, with its outer plane only partly filled. Its layers here are equal groups of cations in order of their heights as cut, and one may span two planes.", "r²SCAN+rVV10": 1.73}, {"member": "12 layers", "note": "It was cut through a plane of cations, which left at least one face grooved or stepped, with its outer plane only partly filled. Its layers here are equal groups of cations in order of their heights as cut, and one may span two planes.", "r²SCAN+rVV10": 1.76}]}]}